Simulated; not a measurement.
{"formula": "CoS2", "space_group": "Pa-3", "property": "surface energy and work function", "of": {"face": "(1 0 0)", "termination": "S, with Co at 0.61 Å beneath it as cut"}, "method": {"name": "r²SCAN on a slab", "program": "dft", "known_error": "In our r²SCAN tests on four faces of Fe and Ni, work functions were 0.25 to 1.0 eV too low, and Fe's mean surface energy matched measurement; other magnets' are untested."}, "notes": ["The slab was started in the crystal's magnetic order, and no other was tried at the face.", "The surface stress is rough: in our test on one face of a metal, it went from 0.8 to 1.9 N/m with the mesh and the thickness.", "The moments are sizes, for each element's outermost atoms, however deep those lie. Each is within a sphere whose radius is about 0.4 of its atom's shortest bond, so a change in that bond at the face changes the value by that alone.", "The cut breaks 13.1 Co–S (2.32 Å) bonds per nm², for the two new faces together.", "The slab is bare and stoichiometric. A learned potential (PET-OMat) chose its cut and starting positions, from which r²SCAN relaxed it. A reconstruction may have been missed, and no other thickness was tried.", "The remaining notes are on the crystal's structure and ground state.", "Without a U, r²SCAN can turn an insulating sulfide or selenide with moments into a metal, as r²SCAN did GaV₄S₈ in our tests, though most such metals had no gap in HSE06 either.", "r²SCAN can give a metal moments that are too large, or that the real one lacks, and can choose the wrong order."], "caution": "The crystal's structure or ground state is in some doubt; see the notes after the results.", "values": {"surface_energy_J_per_m2": 0.52, "work_function_eV": 4.75, "tensile_surface_stress_averaged_over_directions_N_per_m": 3.2, "outer_atoms_move_out_from_slab_middle_A": {"S": 0.07}, "moment_within_spheres_of_topmost_atoms_μB": {"Co": 1.05}, "their_moment_within_spheres_in_the_crystal_μB": {"Co": 1.05}}, "structure": {"cell": {"a": 5.528}, "sites": [["Co", "4a", 0, 0, 0], ["S", "8c", 0.3904, 0.3904, 0.3904]], "relaxed_in": "r²SCAN", "starting_structure": "a measured one from the Crystallography Open Database", "slab": {"atoms": 24, "thickness_A": 11.1, "surface_cell": {"a": 5.53, "b": 5.53, "gamma": 90.0}}}, "ground_state": {"method": "r²SCAN", "program": "dft", "energy_above_hull_meV_per_atom": 0, "magnetic_order": "ferromagnetic"}, "notes_on_the_results": {"notes": ["The remaining notes are on the crystal's structure and ground state.", "The Co ions lie on a symmetry axis and, by a rough count from the net moment, may have their d level partly filled, and no run started from a Jahn–Teller distortion that alternates from ion to ion. So r²SCAN could have missed a gap that needs such a distortion, or an order of the orbitals or charges."]}, "run_times": {"this_property": ["The learned potential PET-OMat, first guess at the structure, which DFT may not use (12 atoms): 17 s on 4 vCPUs (AMD EPYC).", "The learned potential PET-OMat, screening and relaxations of candidate slabs, 4 runs: from 39 s (at most 96 atoms, 1 face) to 3.0 min (at most 96 atoms, 8 faces) on 16 vCPUs, summing to 7.7 min.", "r²SCAN relaxation in a fixed cell, 3 runs (spin-polarised, cell with vacuum): from 49 s (24 atoms, 49 k-points, 5 steps) to 8.7 min (60 atoms, 21 k-points, 12 steps) on 16 vCPUs (AMD EPYC), summing to 12 min.", "r²SCAN single point, 4 runs (spin-polarised): from 85 s (12 atoms, 1,190 k-points) to 6.5 min (24 atoms, 100 k-points, cell with vacuum) on 4 vCPUs, summing to 12 min.", "r²SCAN single point, 2 runs (spin-polarised, cell with vacuum): 2.6 min (36 atoms, 70 k-points) and 5.6 min (60 atoms, 50 k-points) on 16 vCPUs (AMD EPYC).", "Together these used 8.2 vCPU-hours.", "These runs were for 3 cuts of its faces together."]}}